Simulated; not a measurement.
{"formula": "Ti4Mn2In5", "space_group": "P2/m", "property": "magnetic ground state among collinear orders", "method": {"name": "r²SCAN", "program": "dft", "known_error": "On metals of V to Ni other than oxides and halides in our tests, it told rightly whether a magnet has a net moment or is an antiferromagnet in 82 of 96, made strong magnets' net moments 14% too large on average, and gave moments to 13 of 22 that have no magnetic order. Its competing phases and elements may have used any of our builds. Put on one zero, their energies agreed within 0.13 meV per atom in nine of ten, but about one magnetic run in fifty ended in another state."}, "notes": ["The moments are spins alone, and a site's is that within a sphere whose radius is about 0.4 of its atom's shortest bond.", "A label such as Ti1 counts that element's sites, in the structure's order.", "Plain r²SCAN's moments in the antiferromagnetic metals that we tested were about right where the measured ones are large, but 1 to 2 μB too high where those are about 2 μB or less. Plain r²SCAN also gives moments, small or large, to many metals that have no magnetic order."], "caution": "Some of these results are doubtful; see the notes after them.", "structure": {"cell": {"a": 7.462, "b": 3.098, "c": 9.031, "beta": 94.87}, "sites": [["Ti", "2m", 0.3002, 0, 0.1507], ["Ti", "2m", 0.2969, 0, 0.5677], ["Mn", "2n", 0.4209, 0.5, 0.3664], ["In", "1b", 0, 0.5, 0], ["In", "2n", 0.0399, 0.5, 0.3364], ["In", "2n", 0.3552, 0.5, 0.8633]], "relaxed_in": "r²SCAN", "starting_structure": "a calculated one from the Open Quantum Materials Database"}, "values": {"magnetic_order": "antiferromagnetic", "kind_of_order_is_decided_in_this_method": true, "net_moment_μB_per_formula_unit": 0.0, "site_moments_μB": {"Ti1": [0.72, -0.72], "Ti2": [0.76, -0.76], "Mn": [3.0, -3.0], "In1": [0.03, -0.03]}, "list_of_orders": [{"order": "spins opposed in none of the Mn–Mn pairs at 2.60 Å, none at 3.09 Å, all at 6.83 Å and none at 6.89 Å", "energy_meV_per_magnetic_atom": -21}, {"order": "the ground state's order (spins opposed in none of the Mn–Mn pairs at 2.60 Å, none at 3.09 Å, all at 6.83 Å and all at 6.89 Å)", "energy_meV_per_magnetic_atom": -19.9}, {"order": "spins opposed in none of the Mn–Mn pairs at 2.60 Å, none at 3.09 Å, none at 6.83 Å and all at 6.89 Å", "energy_meV_per_magnetic_atom": -0.2}, {"order": "parallel spins on Mn with Ti1 and Ti2 opposed", "energy_meV_per_magnetic_atom": 0}, {"order": "spins opposed in all of the Mn–Mn pairs at 2.60 Å, none at 3.09 Å, all at 6.83 Å and none at 6.89 Å", "energy_meV_per_magnetic_atom": 276}]}, "ground_state": {"method": "r²SCAN", "program": "dft", "energy_above_hull_meV_per_atom": 45}, "notes_on_the_results": {"notes": ["By their coarse meshes of k-points, the list's energies can be several meV off.", "Spins are parallel out to 6.72 Å, and opposed in all of the Mn–Mn pairs at 6.82 Å and in all at 6.92 Å. The spins form (101) layers 2.3 to 3.2 Å apart, two up and two down.", "This is the lowest state found from 19 collinear starts. The list's distances and energies, per Mn, are from rougher runs with fewer k-points, on the structure relaxed from parallel spins. With the two compared states relaxed and with the full k-points, this state lies 24 meV per Mn below the state whose large Mn spins are parallel. The order that is lowest in the list ends 0.5 meV per Mn above this one. The list leaves out further states, from +65 up."]}}